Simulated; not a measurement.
{"formula": "ZnSnF6", "space_group": "R-3", "property": "band gap", "method": {"name": "HSE06, without phonons or spin–orbit coupling, but for the values that name the coupling", "program": "dft", "known_error": "In our tests on 19 halides to which it gave over 6 eV, HSE06 was 2 eV narrower than the measured gap on average."}, "notes": ["The change that spin–orbit coupling makes to the gap is from HSE06 made self-consistent with it."], "structure": {"cell": {"a": 5.139, "c": 13.935}, "sites": [["Zn", "3a", 0, 0, 0], ["Sn", "3b", 0, 0, 0.5], ["F", "18f", 0.0038, 0.3733, 0.2488]], "relaxed_in": "r²SCAN", "starting_structure": "a calculated one from the Materials Project"}, "values": {"band_gap_eV": 6.36, "gap_type": "direct", "valence_top_at": "Γ", "conduction_bottom_at": "Γ", "least_direct_gap_eV": 6.36, "band_gap_with_spin_orbit_eV": 6.36, "least_direct_gap_with_spin_orbit_eV": 6.36}, "ground_state": {"method": "r²SCAN", "program": "dft", "energy_above_hull_meV_per_atom": 0, "band_gap_eV": 4.65, "band_gap_with_spin_orbit_eV": 4.64, "magnetic_order": "none"}, "run_times": {"this_property": ["HSE06 single point, 2 runs (8 atoms): 7 s (50 k-points) and 9 s (4×4×4 k-mesh) on 16 vCPUs (AMD EPYC).", "HSE06+SOC single point (8 atoms, 50 k-points): 33 s on 16 vCPUs (AMD EPYC).", "Together these used 13 vCPU-minutes."]}}